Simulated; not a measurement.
{"formula": "V2MoO8", "space_group": "Cmm2", "property": "refractive index and optical absorption", "method": {"name": "r²SCAN+rVV10 by independent particles, moved to HSE06's gap, without excitons, local fields, phonons or spin–orbit coupling", "program": "dft", "known_error": "In our tests on 54 crystals with direct gaps over 1.2 eV, it missed the refractive index measured below the gap by 3% on average, while Abbe numbers were about a quarter too high, and absorption near the edge was often only half the measured."}, "notes": ["The onsets share the error of HSE06's gap. In our tests on 25 oxides of early transition metals to which it gave 2 to 4 eV, HSE06 missed the measured gap, mostly an edge of absorption, by 0.4 eV on average, and was usually too wide.", "Coordinates of k are in the reciprocal axes of the conventional cell.", "The remaining notes are on the crystal's structure and ground state.", "A real form can lie above another if it is made at high pressure or temperature. DFT can also misrank two forms, as r²SCAN puts rutile above anatase, and hcp Co above bcc.", "The gap in r²SCAN+rVV10 is typically 20 to 30% too narrow, by our tests."], "caution": "Some of these results are doubtful; see the notes after them.", "structure": {"cell": {"a": 3.64, "b": 19.148, "c": 4.061}, "sites": [["V", "4e", 0, 0.1878, 0], ["Mo", "2a", 0, 0, 0.0236], ["O", "2a", 0, 0, 0.6059], ["O", "2b", 0, 0.5, 0.1215], ["O", "4e", 0, 0.0978, 0.0991], ["O", "4e", 0, 0.1869, 0.6099], ["O", "4e", 0, 0.291, 0.0839]], "relaxed_in": "r²SCAN+rVV10", "starting_structure": "a calculated one from the Materials Project"}, "values": {"refractive_index_at_long_wavelengths": 2.38, "electronic_permittivity": 5.68, "refractive_index_at_589_nm": 2.54, "refractive_index_at_589_nm_by_polarisation": {"along a": 2.57, "along b": 2.66, "along c": 2.39}, "birefringence_at_long_wavelengths": 0.175, "birefringence_at_589_nm": 0.273, "abbe_number": null, "onset_of_direct_absorption_at_1_per_μm_eV": 3.05, "onset_above_band_gap_eV": 0.93, "onset_of_direct_absorption_at_10_per_μm_eV": 3.56, "direct_absorption_at_589_nm_per_μm": 0, "efficiency_of_an_ideal_solar_cell_0.5_μm_thick_by_direct_absorption_percent": 3.2}, "ground_state": {"method": "r²SCAN+rVV10", "program": "dft", "energy_above_hull_meV_per_atom": 44, "magnetic_order": "none"}, "notes_on_the_results": {"notes": ["Every transition is moved up by 0.97 eV, which makes the least direct gap 2.62 eV, as in HSE06. The band gap in HSE06 is 2.12 eV, and without phonons nothing is absorbed between the two.", "The transition across r²SCAN+rVV10's least direct gap, at the zone-boundary point k = (0, 1, 0.5), is weak: its Kane energy 2|p|²/m is 0.02 eV, as a mean over polarisations (0.06 along a, 0.00 along b and 0.00 along c). No transition at that point up to 3.0 eV higher has a mean Kane energy of 1 eV.", "Direct absorption that is under 1 per μm, but can still matter in a thick piece, begins at the least direct gap of 2.62 eV.", "Some polarisation reaches 1 per μm at 3.00 eV, and at 3.70 eV all of them do, a spread of 0.71 eV. By axis, it is first reached at 3.00 eV along a, 3.10 eV along b and 3.70 eV along c.", "Up to 10 eV, the mean ε₂, smoothed, has peaks of 6.0 at 4.1 eV, 9.4 at 5.3 eV and 5.9 at 7.1 eV.", "The mean index rises by 0.1464 from 656 to 486 nm, for an Abbe number of 10.5, which doesn't count, since the crystal absorbs at or near those wavelengths.", "Sunlight (AM1.5G) offers 12.1 mA/cm² above the band gap of 2.12 eV, of which a film 500 nm thick on a mirror, with no reflection at its front, absorbs 2.0. With only the radiative loss of a perfect absorber with that gap, a film's efficiency would be 3.2%. That counts only direct absorption. With so indirect a gap a real film also absorbs with a phonon's help, as silicon does, and could be far more efficient.", "The remaining notes are on the crystal's structure and ground state.", "Another structure of this formula, one from the Materials Project in space group Cm, lies 17 meV per atom below the crystal."]}, "run_times": {"this_property": ["HSE06 single point with band energies (11 atoms, 100 k-points, bands at 4 k-points): 73 s on 16 vCPUs (AMD EPYC).", "r²SCAN+rVV10 single point with independent-particle optics, 2 runs (11 atoms, 189 k-points): 20 s (1 k-point for the optics, 31 empty bands) and 2.1 min (47 empty bands) on 4 vCPUs (AMD EPYC).", "Together these used 29 vCPU-minutes."]}}